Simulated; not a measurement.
{"material": "amorphous SiO₂/largely crystalline HfO₂ with an oxide layer of 50% Ge and 50% Li, at 3.6×10¹⁴ cations/cm²", "family": "thinner and thicker dipole layers between amorphous silica and largely crystalline hafnia", "design": {"dopant": "Li", "codopant": "Ge", "share": 50, "cations": 4}, "added_cations_1e14_per_cm2": {"Ge": 1.81, "Li": 1.81}, "method": "Learned potentials made this structure. NEP89 quenched the two films, and PET-MAD relaxed them, and then, with every mass set to 25 u, melted the middle of the stack at 5000 K, held it at 3200 K for 4.5 ps, cooled it to 1400 K in 9 ps and then to 100 K, and relaxed it. r²SCAN at 500 eV (PAW, Γ point, dipole correction) then relaxed it for up to 12 steps, towards 0.12 eV/Å. Atoms tagged 0 stayed where the potentials put them, and those tagged 2 moved as one body. The undoped stacks' and crystalline oxides' values were calculated beforehand in the DFT code, with the same PAW files. A threshold shift is the vacuum step of a blank, which is the same stack with a layer of HfO₂, less this stack's. The blank's layer has as many cations as this one. What HSE06 adds to the blank is taken from a blank with eight. No cell was tested for whether bonds still join the silica to the hafnia.", "check_against_measurements": "At this dose the method failed its check. With La, Al and Y, mean shifts from the blank were 0.165 V off, where predicting no shift gives 0.166, though the three came out in the measured order. From the stack with no layer, which wasn't the check's zero, they were 0.05 V off. The measured values were interpolated or scaled from other doses, and the other elements and quantities are unchecked at this one. No measured shift was compared for Ge. No measured shift was compared for Li.", "limits": "There is no silicon channel, gate metal or fixed charge, and the layer was put at the interface by hand. The potentials have no explicit long-range electrostatics. PET-MAD's energies favour large dipoles more than r²SCAN's do, so it probably exaggerates differences between layers. The slab's free faces can set its gap. The melt's height is fixed by an assumed volume for each oxide, which the added thickness mostly repeats.", "note": "This is one small glass. Its step scatters from glass to glass by 0.6 to 1.2 V, depending on the layer, so only the mean of many is a prediction. A state's shares are as the DFT code divides it among the atoms, and another division would give other shares.", "zero_of_the_shifts": "The blank only adds HfO₂ to HfO₂, which should shift nothing, yet its vacuum step lies 0.21 ± 0.05 V from that of the stack with no layer, for an unknown cause. So the zero of these shifts is unsure by about that much, and those from the blank were mostly more negative than the measured ones.", "threshold_shift_of_all_cells_V": {"mean": -0.476, "standard_error": 0.076, "cells": 126, "mean_from_the_stack_with_no_layer": -0.257}, "r2SCAN": {"vacuum_step_hafnia_less_silica_eV": -1.42, "slab_gap_eV": 4.484, "highest_filled_state_shares": {"O": 0.94, "Si": 0.0, "Hf": 0.05, "Ge": 0.0, "Li": 0.01}, "lowest_empty_state_shares": {"O": 0.4, "Si": 0.0, "Hf": 0.59, "Ge": 0.01, "Li": 0.0}, "threshold_shift_V": 0.503, "largest_force_left_eV_per_angstrom": 0.095, "dopants": {"Ge": {"effective_coordination_number": 3.94, "oxygen_bond_angstrom": 1.751, "share_of_its_oxygens_on_Si": 0.14, "share_of_its_oxygens_on_Hf": 0.71}, "Li": {"effective_coordination_number": 2.55, "oxygen_bond_angstrom": 1.912, "share_of_its_oxygens_on_Si": 0.0, "share_of_its_oxygens_on_Hf": 1.0}}, "Si_O_Si_bridges": 47, "oxygens_on_one_Si": 2, "O_O_bonds": 0}, "structure_from_the_learned_potentials": {"cell_angstrom": [10.5, 10.5, 28.0], "elements": "O Si O O O O O O Si Si O O O Si O O O Si O O Si O O O Si Si O Si Si Si Si O O O O O O Si Si O Si O Si O O O O O Si Si O O O Si O O O Si O O Si O Si O O Si Si O O O O O Hf O O O Hf O O O O O O O O O Hf O Hf O O O O O O O Hf O O O O O Hf O Hf O O O Hf O Hf Hf Hf O O O Hf O Hf Hf O O O Hf Hf O Hf O Hf O O Hf O O O Hf O Hf Hf Hf O Hf O O O O Ge O Li Ge O Li O", "tags": "110000110001111101010001101100011000100010010101110001001001010101101000212111222211222212122122111221111212222212121111211221222122111112122111111111111", "positions_angstrom": [[4.009, 7.431, 11.827], [0.783, 1.099, 9.524], [7.84, 9.416, 5.957], [8.157, 5.403, 7.746], [1.144, 0.239, 6.203], [3.814, 4.537, 5.944], [6.976, 8.77, 10.522], [6.648, 0.868, 10.042], [5.002, 1.686, 6.479], [2.759, 5.348, 6.906], [5.724, 2.92, 5.733], [4.977, 2.223, 13.183], [4.566, 9.685, 10.375], [4.26, 9.07, 11.86], [8.456, 4.569, 12.366], [6.48, 6.824, 12.331], [7.448, 3.324, 9.254], [9.796, 5.115, 11.62], [1.737, 1.59, 8.325], [3.008, 9.828, 12.556], [8.158, 5.497, 6.118], [0.932, 2.723, 6.005], [3.029, 6.828, 6.325], [9.396, 5.05, 10.048], [9.847, 8.236, 11.999], [9.995, 9.21, 9.009], [9.818, 8.54, 10.435], [1.296, 2.789, 11.785], [6.322, 9.556, 6.523], [4.019, 7.942, 6.941], [8.679, 4.283, 8.796], [5.365, 5.749, 10.246], [10.15, 6.645, 12.157], [1.177, 5.092, 6.805], [6.14, 9.698, 8.14], [0.122, 8.522, 5.96], [1.156, 1.387, 12.697], [4.744, 5.787, 8.803], [5.435, 4.437, 6.188], [9.903, 0.354, 9.058], [5.092, 6.184, 11.779], [5.652, 0.36, 5.862], [0.051, 3.935, 6.583], [4.678, 4.788, 12.482], [9.838, 3.474, 7.978], [5.198, 2.956, 10.558], [8.956, 8.503, 7.996], [1.516, 0.021, 10.527], [1.525, 10.387, 12.146], [6.177, 2.307, 9.433], [4.578, 7.365, 8.377], [5.369, 8.294, 6.109], [9.338, 4.465, 5.629], [6.919, 8.379, 12.112], [8.583, 6.984, 5.718], [2.973, 9.179, 6.85], [0.509, 2.403, 10.414], [1.333, 9.26, 6.807], [5.412, 1.902, 8.024], [2.885, 3.02, 11.691], [9.041, 8.372, 6.374], [1.804, 1.125, 17.469], [1.845, 1.586, 6.706], [8.413, 8.587, 12.698], [5.596, 4.886, 7.75], [4.468, 3.208, 12.002], [6.073, 9.878, 9.734], [3.397, 1.702, 6.296], [0.488, 9.202, 12.678], [3.217, 5.222, 8.489], [0.969, 8.95, 8.364], [6.674, 5.241, 5.489], [6.498, 7.809, 22.085], [1.239, 9.512, 18.783], [10.455, 6.07, 22.458], [1.275, 6.312, 18.418], [8.017, 9.923, 16.87], [9.748, 2.617, 18.808], [2.396, 9.566, 22.505], [5.201, 9.558, 22.454], [2.715, 4.311, 20.681], [10.496, 4.322, 20.495], [4.026, 0.449, 16.595], [6.342, 6.386, 17.681], [2.397, 6.06, 22.499], [7.971, 0.812, 20.694], [6.497, 0.809, 22.081], [7.643, 9.562, 22.511], [0.252, 4.455, 18.507], [0.002, 0.813, 20.498], [5.667, 9.268, 12.71], [10.447, 2.573, 22.449], [2.721, 0.811, 20.69], [10.102, 3.656, 14.215], [5.252, 7.803, 20.496], [7.974, 7.816, 20.7], [2.588, 9.619, 17.311], [9.968, 4.5, 16.654], [6.962, 10.5, 15.269], [5.244, 4.308, 20.489], [2.391, 2.565, 22.5], [1.97, 3.933, 17.739], [5.381, 0.746, 18.197], [7.318, 4.111, 17.673], [3.191, 2.524, 16.777], [0.004, 7.827, 20.505], [8.056, 5.634, 15.019], [7.968, 4.317, 20.688], [3.835, 6.06, 20.972], [7.638, 2.562, 22.5], [9.086, 6.066, 20.984], [1.247, 4.314, 22.078], [2.746, 6.01, 17.086], [5.25, 0.805, 20.494], [9.212, 9.6, 18.837], [5.2, 6.054, 22.45], [5.154, 7.808, 18.393], [9.602, 0.592, 16.674], [10.462, 7.952, 18.248], [8.158, 5.858, 16.993], [5.196, 2.561, 22.447], [2.03, 2.984, 15.235], [3.99, 9.602, 18.867], [1.253, 7.816, 22.088], [1.248, 0.815, 22.083], [4.077, 5.976, 18.858], [3.837, 9.562, 20.977], [7.643, 6.059, 22.509], [9.081, 2.566, 20.975], [3.733, 7.81, 16.941], [10.453, 9.574, 22.469], [3.832, 2.562, 20.97], [4.297, 2.554, 18.757], [5.341, 2.447, 16.502], [8.858, 7.877, 16.866], [6.045, 1.671, 14.813], [6.33, 9.3, 17.901], [6.493, 4.31, 22.077], [0.052, 0.746, 18.38], [9.09, 9.566, 20.989], [2.722, 7.814, 20.693], [5.428, 4.352, 18.173], [4.133, 4.595, 16.662], [9.291, 6.049, 18.793], [7.25, 1.102, 17.872], [0.638, 4.263, 12.007], [0.762, 4.169, 15.377], [7.51, 2.868, 14.533], [0.809, 7.453, 14.988], [8.452, 4.238, 14.082], [1.17, 8.339, 16.562], [8.318, 2.545, 17.387], [1.57, 5.743, 15.4]]}, "structure_after_r2SCAN": {"cell_angstrom": [10.5, 10.5, 28.0], "elements": "O Si O O O O O O Si Si O O O Si O O O Si O O Si O O O Si Si O Si Si Si Si O O O O O O Si Si O Si O Si O O O O O Si Si O O O Si O O O Si O O Si O Si O O Si Si O O O O O Hf O O O Hf O O O O O O O O O Hf O Hf O O O O O O O Hf O O O O O Hf O Hf O O O Hf O Hf Hf Hf O O O Hf O Hf Hf O O O Hf Hf O Hf O Hf O O Hf O O O Hf O Hf Hf Hf O Hf O O O O Ge O Li Ge O Li O", "tags": "110000110001111101010001101100011000100010010101110001001001010101101000212111222211222212122122111221111212222212121111211221222122111112122111111111111", "positions_angstrom": [[4.031, 7.5, 11.794], [0.788, 1.09, 9.525], [7.84, 9.416, 5.957], [8.157, 5.403, 7.746], [1.144, 0.239, 6.203], [3.814, 4.537, 5.944], [7.023, 8.817, 10.516], [6.674, 0.897, 10.033], [5.002, 1.686, 6.479], [2.759, 5.348, 6.906], [5.724, 2.92, 5.733], [4.931, 2.448, 13.265], [4.602, 9.741, 10.38], [4.309, 9.123, 11.864], [8.306, 4.815, 12.392], [6.495, 6.871, 12.301], [7.448, 3.324, 9.254], [9.73, 5.128, 11.664], [1.737, 1.59, 8.325], [3.051, 9.876, 12.562], [8.158, 5.497, 6.118], [0.932, 2.723, 6.005], [3.029, 6.828, 6.325], [9.373, 5.012, 10.077], [9.894, 8.234, 11.998], [9.995, 9.21, 9.009], [9.86, 8.574, 10.447], [1.275, 2.795, 11.795], [6.322, 9.556, 6.523], [4.019, 7.942, 6.941], [8.679, 4.283, 8.796], [5.388, 5.775, 10.232], [10.206, 6.654, 12.105], [1.177, 5.092, 6.805], [6.14, 9.698, 8.14], [0.122, 8.522, 5.96], [1.191, 1.394, 12.719], [4.744, 5.787, 8.803], [5.435, 4.437, 6.188], [9.903, 0.354, 9.058], [5.1, 6.254, 11.749], [5.652, 0.36, 5.862], [0.051, 3.935, 6.583], [4.627, 4.888, 12.451], [9.838, 3.474, 7.978], [5.183, 2.968, 10.574], [8.956, 8.503, 7.996], [1.524, 0.016, 10.535], [1.563, 10.403, 12.149], [6.168, 2.326, 9.438], [4.578, 7.365, 8.377], [5.369, 8.294, 6.109], [9.338, 4.465, 5.629], [6.961, 8.416, 12.103], [8.583, 6.984, 5.718], [2.973, 9.179, 6.85], [0.519, 2.382, 10.42], [1.333, 9.26, 6.807], [5.412, 1.902, 8.024], [2.852, 3.094, 11.684], [9.041, 8.372, 6.374], [1.802, 2.082, 17.441], [1.845, 1.586, 6.706], [8.46, 8.597, 12.691], [5.596, 4.886, 7.75], [4.43, 3.309, 11.993], [6.103, 9.91, 9.731], [3.397, 1.702, 6.296], [0.534, 9.207, 12.717], [3.217, 5.222, 8.489], [0.969, 8.95, 8.364], [6.674, 5.241, 5.489], [6.462, 8.798, 22.074], [1.212, 10.48, 18.733], [10.418, 7.06, 22.448], [1.222, 7.291, 18.42], [7.989, 10.82, 16.92], [9.706, 3.587, 18.78], [2.36, 10.556, 22.495], [5.165, 10.548, 22.444], [2.679, 5.301, 20.671], [10.459, 5.312, 20.484], [4.076, 1.402, 16.496], [6.262, 7.355, 17.61], [2.361, 7.05, 22.489], [7.935, 1.802, 20.683], [6.461, 1.799, 22.071], [7.607, 10.552, 22.501], [0.17, 5.443, 18.494], [-0.034, 1.803, 20.488], [5.716, 9.301, 12.709], [10.411, 3.563, 22.438], [2.685, 1.801, 20.68], [9.974, 4.613, 14.267], [5.216, 8.793, 20.486], [7.937, 8.806, 20.69], [2.56, 10.593, 17.259], [9.9, 5.522, 16.642], [6.897, 11.205, 15.305], [5.208, 5.298, 20.478], [2.355, 3.555, 22.49], [1.89, 4.925, 17.721], [5.323, 1.741, 18.234], [7.276, 5.092, 17.716], [3.119, 3.545, 16.776], [-0.033, 8.817, 20.495], [7.833, 6.377, 14.993], [7.931, 5.307, 20.678], [3.799, 7.05, 20.961], [7.602, 3.552, 22.489], [9.049, 7.056, 20.974], [1.211, 5.304, 22.068], [2.679, 7.014, 17.071], [5.214, 1.794, 20.483], [9.186, 10.575, 18.834], [5.164, 7.044, 22.44], [5.112, 8.78, 18.376], [9.561, 1.522, 16.678], [10.433, 8.912, 18.229], [8.076, 6.806, 16.936], [5.16, 3.551, 22.437], [1.942, 3.968, 15.226], [3.933, 10.594, 18.834], [1.217, 8.806, 22.078], [1.212, 1.805, 22.072], [4.014, 6.966, 18.842], [3.8, 10.551, 20.966], [7.607, 7.049, 22.499], [9.045, 3.556, 20.964], [3.707, 8.791, 16.919], [10.417, 10.564, 22.459], [3.795, 3.552, 20.96], [4.195, 3.544, 18.79], [5.251, 3.462, 16.616], [8.827, 8.812, 16.842], [5.886, 2.328, 15.019], [6.321, 10.274, 18.012], [6.457, 5.3, 22.066], [0.029, 1.723, 18.357], [9.053, 10.556, 20.978], [2.686, 8.804, 20.683], [5.369, 5.318, 18.139], [4.045, 5.595, 16.64], [9.226, 7.032, 18.775], [7.169, 2.068, 17.794], [0.497, 4.177, 12.067], [0.678, 5.163, 15.354], [7.365, 3.562, 14.746], [0.802, 8.462, 14.908], [8.252, 4.915, 14.152], [1.152, 9.282, 16.536], [8.246, 3.509, 17.333], [1.488, 6.728, 15.38]]}, "run_times": ["melt and quench of 2 cells with the learned potential PET-MAD, 64 runs (153 atoms): 1,897 to 5,195 s each on 4 vCPUs (AMD EPYC, Intel Xeon).", "r²SCAN relaxation, 127 runs (153 atoms): 91 to 842 s each on 16 vCPUs (AMD EPYC, Intel Xeon).", "HSE06 single point, 4 runs (153 atoms): 380 to 517 s each on 16 vCPUs (AMD EPYC)."]}